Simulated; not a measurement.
{"formula": "BaHfSe3", "space_group": "P-1", "property": "band gap under pressure", "method": {"name": "r²SCAN+rVV10, from cells of slightly less and more volume with the shape and atoms relaxed, at 0 K", "program": "dft", "known_error": "In our tests of r²SCAN on nine mostly stiff crystals without moments, the gap's dE/d ln V was on average 1.0 eV from the measured one and its dE/dP 7 meV per GPa, though a soft crystal's error per GPa can be many times that."}, "notes": ["The remaining notes are on the crystal's structure and ground state.", "The ground state's two gaps alone don't show whether spin–orbit coupling has inverted the bands.", "With spin–orbit coupling a gap in r²SCAN+rVV10 is usually too narrow, unless the bands are inverted, so it needn't be nearer the real one than the gap without."], "caution": "Some of these results are doubtful; see the notes after them.", "values": {"gap_slope_with_pressure_meV_per_GPa": -171, "gap_slope_with_log_volume_eV": 6.41, "least_direct_gap_slope_with_log_volume_eV": 6.41, "hydrostatic_bulk_modulus_GPa": 37.4}, "structure": {"cell": {"a": 6.475, "b": 7.171, "c": 7.162, "alpha": 60.03, "beta": 80.44, "gamma": 89.01}, "sites": [["Ba", "2i", 0.2334, 0.6599, 0.6715], ["Hf", "1a", 0, 0, 0], ["Hf", "1d", 0.5, 0, 0], ["Se", "2i", 0.2118, 0.148, 0.1935], ["Se", "2i", 0.2265, 0.6579, 0.1565], ["Se", "2i", 0.3099, 0.188, 0.6546]], "relaxed_in": "r²SCAN+rVV10", "starting_structure": "a calculated one from the Alexandria database"}, "ground_state": {"method": "r²SCAN+rVV10", "program": "dft", "energy_above_hull_meV_per_atom": 43, "band_gap_eV": 0.28, "band_gap_with_spin_orbit_eV": 0.13, "magnetic_order": "none"}, "notes_on_the_results": {"notes": ["With 1% less and more volume (steps of 0.01 in ln V), and the shape and atoms relaxed, the pressure changes by +0.39 and −0.36 GPa, which is a bulk modulus of 37.4 GPa. Each 1% of volume changes a by 0.23%, b by 0.37% and c by 0.40%, and the angles too.", "The r²SCAN+rVV10 gap changes by −65 meV when squeezed and by +64 meV when stretched, so dE/d ln V is 6.41 eV and dE/dP is −171.4 meV per GPa.", "The gap stays direct, so the least direct gap has nearly the same slope.", "Spin–orbit coupling more than halves the gap in r²SCAN+rVV10, so these values, which leave it out, may be far off.", "The remaining notes are on the crystal's structure and ground state.", "The crystal lies 43 meV per atom above another structure of this formula, one from our own calculations in space group Pnma.", "In r²SCAN+rVV10, a gap as narrow as this crystal's is often half the real one, or less."]}, "run_times": {"this_property": ["r²SCAN+rVV10 relaxation in a fixed cell, 11 runs (10 atoms, 150 k-points): from 18 s (1 step) to 39 s (4 steps) on 16 vCPUs (AMD EPYC), summing to 5.6 min.", "r²SCAN+rVV10 single point with band energies, 3 runs (10 atoms, 96 k-points, bands at 258 k-points): 19 to 21 s each on 16 vCPUs (AMD EPYC), summing to 59 s.", "Together these used 1.8 vCPU-hours."]}}